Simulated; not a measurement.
{"formula": "ScPd8Sb2", "space_group": "Immm", "property": "optical response and colour of a metal", "method": {"name": "r²SCAN", "program": "dft", "known_error": "In our tests on 21 metals, its reflectance near 633 nm missed the measured one by 4 percentage points in the median, but by 19 to 28 in copper, TiN and AuAl₂, and in an earlier test by 38 in VN."}, "notes": ["The spectrum is that of independent particles, without local fields or spin–orbit coupling. The free electrons' damping isn't calculated, but taken as 0.1 eV. The transitions between bands are smeared by 0.1 eV, and their lifetimes, which would smooth peaks and dips, are left out.", "A reflectance is a flat surface's at normal incidence, and the colour is that of its mirror reflection in daylight. They and ε are means over polarisations. The film is free-standing and has that mean ε, and the sunlight is AM1.5G. The sphere is far smaller than the wavelength, and a value for a range is a mean over photon energy.", "The lowest plasmon is taken as the first energy at which ε₁ rises through zero with an ε₂ under 2, or under 5 if that zero is sharp."], "values": {"unscreened_plasma_energy_of_free_electrons_eV": 3.9, "least_unscreened_plasma_energy_over_polarisations_eV": 3.0, "polarisation_of_plasmon_and_onset": "along b", "lowest_plasmon_eV": null, "interband_onset_eV": null, "reflectance_percent": {"450 nm": 53, "550 nm": 54, "633 nm": 56, "650 nm": 57}, "permittivity_at_633_nm": {"ε1": -2.7, "ε2": 19}, "interband_ε2": {"0.5 eV": 66, "0.75 eV": 43, "1 eV": 32, "1.25 eV": 30, "1.5 eV": 29, "2 eV": 19, "3 eV": 12, "5 eV": 7.2}, "plasmonic_quality_−ε1/ε2_at_633_nm": 0.14, "colour_CIELAB": {"L*": 78, "a*": 1, "b*": 1, "C*": 2}, "sunlight_absorbed_by_an_opaque_piece_percent": 41, "daylight_through_a_10_nm_film_percent": 24, "width_of_hyperbolic_range_eV": 0.0, "absorption_of_a_small_sphere_in_water_um2_per_um3": {"400 to 700 nm": 16, "700 to 1350 nm": 5.0}, "mean_interband_ε2_from_800_to_2500_nm": 38}, "structure": {"cell": {"a": 4.036, "b": 7.436, "c": 12.338}, "sites": [["Sc", "2a", 0, 0, 0], ["Pd", "4h", 0, 0.2171, 0.5], ["Pd", "4j", 0.5, 0, 0.1488], ["Pd", "8l", 0, 0.2645, 0.1651], ["Sb", "4i", 0, 0, 0.3255]], "relaxed_in": "r²SCAN", "starting_structure": "a calculated one from the Alexandria database"}, "ground_state": {"method": "r²SCAN", "program": "dft", "energy_above_hull_meV_per_atom": 30, "magnetic_order": "none"}, "notes_on_the_results": {"notes": ["The free electrons' plasma energy is 3.90 eV (3.0 along a, 5.0 along b and 3.4 along c). The plasmon is given for light polarised along b, where the crystal conducts best. That polarisation's ε₁ first rises through zero at 9.57 eV, but with an ε₂ of 2.6 that is too damped to count as a plasmon. With such a loss a zero counts only if its width is under a fifth of its energy, and this one's width is more than that energy. That polarisation has no plasmon up to 24 eV.", "For light polarised along b, the ε₂ of the transitions between bands is already over 1 at 0.3 eV, the lowest energy that is looked at, so no onset is given.", "At 633 nm, by axis, ε is −1.6 + 18i along a, −8.1 + 22i along b and 1.4 + 18i along c. Depending on the polarisation, it reflects 54% along a, 63% along b and 50% along c, a contrast of 13 points.", "The absorption of a small sphere of it in water has no strong, clear peak between 0.5 and 5 eV, but rises to 69 μm² per μm³ by 5 eV. The sphere's plasmon needs ε₁ near −3.5 and a small ε₂.", "From 0.77 eV to 1.41 eV, ε₁ is negative for one polarisation and positive for another, and that is the widest of several such stretches. But to count as hyperbolic it has to be larger in size than ε₂ in both, and no such range is 0.05 eV wide. Within that stretch it comes nearest at 1.04 eV, where ε is 11 + 36i along a, −18 + 28i along b and −2.6 + 34i along c."]}, "run_times": {"this_property": ["r²SCAN single point with independent-particle optics (11 atoms, 324 k-points, 162-point k-mesh for the optics, 194 bands, k·p interpolation between the k-points): 3.1 min on 4 vCPUs (AMD EPYC)."]}}